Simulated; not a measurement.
{"formula": "CsHf2(AsO4)3", "space_group": "R-3c", "property": "band gap under pressure", "method": {"name": "r²SCAN, from cells of slightly less and more volume with the shape and atoms relaxed, at 0 K", "program": "dft", "known_error": "In our tests of r²SCAN on nine mostly stiff crystals without moments, the gap's dE/d ln V was on average 1.0 eV from the measured one and its dE/dP 7 meV per GPa, though a soft crystal's error per GPa can be many times that."}, "notes": ["The slopes leave out spin–orbit coupling, which can change them.", "The remaining notes are on the crystal's structure and ground state.", "The gap in r²SCAN is typically 20 to 30% too narrow, by our tests."], "structure": {"cell": {"a": 8.869, "c": 25.742}, "sites": [["Cs", "6b", 0, 0, 0], ["Hf", "12c", 0, 0, 0.1514], ["As", "18e", 0.2763, 0, 0.25], ["O", "36f", 0.0317, 0.1993, 0.8964], ["O", "36f", 0.0751, 0.2136, 0.1995]], "relaxed_in": "r²SCAN", "starting_structure": "a calculated one from the Materials Cloud three-dimensional crystals database, as copied in the data set Massive Atomic Diversity"}, "values": {"gap_slope_with_pressure_meV_per_GPa": 56.9, "gap_slope_with_log_volume_eV": -5.02, "least_direct_gap_slope_with_log_volume_eV": -5.02, "hydrostatic_bulk_modulus_GPa": 88.2}, "ground_state": {"method": "r²SCAN", "program": "dft", "energy_above_hull_meV_per_atom": 0, "band_gap_eV": 5.27, "band_gap_with_spin_orbit_eV": 5.27, "magnetic_order": "none"}, "notes_on_the_results": {"notes": ["With 2% less and more volume (steps of 0.02 in ln V), and the shape and atoms relaxed, the pressure changes by +1.75 and −1.78 GPa, which is a bulk modulus of 88.2 GPa. Each 1% of volume changes a by 0.51% and c by −0.01%.", "The r²SCAN gap changes by +97 meV when squeezed and by −104 meV when stretched, so dE/d ln V is −5.02 eV and dE/dP is 56.9 meV per GPa.", "The gap stays direct, so the least direct gap has nearly the same slope."]}, "run_times": {"this_property": ["r²SCAN relaxation in a fixed cell, 7 runs (36 atoms, 108 k-points): from 19 s (1 step) to 53 s (6 steps) on 16 vCPUs, summing to 3.9 min.", "r²SCAN single point with band energies, 3 runs (36 atoms, 16 k-points, bands at 24 k-points): 14 to 16 s each on 16 vCPUs (AMD EPYC), summing to 44 s.", "Together these used 74 vCPU-minutes."]}}